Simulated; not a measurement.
{"formula": "SrBiMn2O6", "space_group": "I4mm", "property": "Bader charges", "method": {"name": "r²SCAN+U (U = 1.7 eV on Mn), with Bader's analysis of the density", "program": "our DFT code", "known_error": "In our tests on over 100 crystals, our DFT code's and VASP's mean charges of an element differed by 0.01 e in the median, and by about 0.3 e at most, in perchlorates, where our DFT code's match a calculation with all the electrons."}, "notes": ["A Bader charge is not an oxidation state: in a salt it's usually smaller, and in an alloy it also counts how the atoms share the space.", "Our own script averages the atoms' charges, and gives any maximum of the density on a bond between two like atoms of a non-metal or metalloid to those atoms.", "Electrons between the atoms, as in an electride, count as an atom's unless the density has a maximum there.", "The values leave out spin–orbit coupling.", "The remaining notes are on the crystal's structure and ground state.", "r²SCAN+U can choose the wrong magnetic order, or give one to a crystal that really has none."], "caution": "The crystal's structure or ground state is in some doubt; see the notes after the results.", "values": {"mean_charges_e": {"Sr": 1.64, "Bi": 1.93, "Mn": 1.92, "O": -1.23}, "mean_basin_volumes_Å3": {"Sr": 15.3, "Bi": 17.5, "Mn": 7.0, "O": 11.7}}, "structure": {"cell": {"a": 5.478, "c": 7.803}, "sites": [["Sr", "2a", 0, 0, 0], ["Bi", "2a", 0, 0, 0.4555], ["Mn", "4b", 0, 0.5, 0.2567], ["O", "4b", 0, 0.5, 0.0129], ["O", "8c", 0.238, 0.238, 0.2738]], "relaxed_in": "r²SCAN+U (U = 1.7 eV on Mn)", "starting_structure": "a calculated one from the Materials Project"}, "ground_state": {"method": "r²SCAN+U", "program": "our DFT code", "energy_above_hull_meV_per_atom": 18, "magnetic_order": "ferromagnetic"}, "notes_on_the_results": {"notes": ["The remaining notes are on the crystal's structure and ground state.", "The crystal's relaxation began in space group C2 with 10 atoms in the primitive cell, and ended within 0.03 Å of the higher symmetry of space group I4mm.", "Another structure of this formula, one from the Materials Project in space group Cm, lies 7 meV per atom below the crystal.", "The crystal comes out as a metal with its U, which suits insulators: a U favours moments, and an order of charges or orbitals that would open a gap can be missed."]}, "run_times": {"this_property": ["Our DFT code, r²SCAN+U single point with Bader charges (10 atoms, 9×9×9 k-mesh, spin-polarised): 41 s on 4 vCPUs (AMD EPYC)."]}}